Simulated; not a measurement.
{"material": "amorphous DyTaO₄ on 4H-SiC", "family": "amorphous insulators on GaN and silicon carbide", "design": {"channel": "4H-SiC", "host": "Dy", "guest": "Ta", "share": 0.5, "nitrogen": 0}, "what": "one periodic stack of amorphous DyTaO₄ and 4H-SiC(0001), with two interfaces", "formula": "Dy15Ta15C120H24O72Si120", "method": "Quenched from the melt with the learned potential PET-MAD, and partly relaxed in r²SCAN (our DFT code) with the channel's inner planes held. The barriers use this stack's line-up, HSE06 edges for the channel, and dielectric-dependent PBE0 edges for the vibrating glass. The channel is two mirrored halves, whose backs are capped with hydrogen and face each other across a gap.", "check_against_measurements": {"summary": "Barriers for holes were compared with 18 photoemission values from three groups, mostly of simple oxides on GaN. A change of insulator within one group's values was 0.63 eV off, against 1.03 eV for predicting no change, but among the metal oxides alone it was hardly better than predicting no change. Barriers for electrons failed the same check (1.6 eV off, no better than no change), and oxynitrides, the interface's own dipole and the other properties are unchecked.", "properties": {"barrier for holes": {"bar": "missed, with an error in a change of 0.63 eV, where 0.5 was allowed and predicting no change gives 1.03", "least_change_taken_as_resolved": "0.65 eV"}}, "failed": {"barrier for electrons": "an error in a change of 1.63 eV, against a bar of 0.50 and 1.60 for predicting no change"}}, "known_limit": "Against 12 measured cases on GaN and SiC, ten of this method's conduction edges were within about 0.8 eV, as often high as low. MgO's was about 3 eV too low, and that of an oxide of Al and Ti 1.5 eV too high. So a change in the barrier for electrons between insulators was no better than predicting none. Where our DFT code holds a lanthanide's 4f shell in the core, it uses pslibrary's PAW files with an added f projector. That projector was set by agreement with VASP, so a repeat in VASP isn't wholly independent.", "caveats": ["The learned potential treated Dy as Y. DFT has Dy with its 4f shell in the core, so the edges leave out any 4f levels.", "By our own rule, a cell is partly crystallised if its cations' strongest Bragg peak is over half a perfect crystal's. Glassy ones have 0.15 to 0.4 of it, and some lie between.", "The hybrid's gaps of these glasses can miss those of real films by about 2 eV either way. Silica's is 9.9 eV against a measured 8.9 (Afanas'ev and Stesmans, 2000), and MgO's barriers on GaN are 2.3 eV for holes and 0.1 for electrons, against a measured 1.2 and 2.8 (Supardan and colleagues, 2019)."], "quench_ps": 13.8, "partly_crystallised": false, "strongest_bragg_peak_of_the_cations": 0.348, "barriers_ev": {"electrons": 0.223, "holes": 2.476}, "r2scan_gap_at_one_k_point_ev": 2.319, "largest_force_left_ev_angstrom": 0.081, "structure_from_learned_potential": {"lattice_angstrom": [[9.228, 5.328, 0.0], [-9.228, 5.328, 0.0], [0.0, 0.0, 44.114]], "sites_fractional": [["Si", 0.9983, 0.4984, 0.6217], ["Si", 0.1652, 0.8351, 0.6225], ["Si", 0.004, 0.0031, 0.6227], ["Si", 0.1679, 0.3358, 0.6201], ["Si", 0.3316, 0.6678, 0.6204], ["Si", 0.3353, 0.1693, 0.6215], ["Si", 0.4991, 0.5025, 0.6202], ["Si", 0.6623, 0.8331, 0.6215], ["Si", 0.4954, 0.9997, 0.6202], ["Si", 0.6669, 0.3369, 0.6235], ["Si", 0.8323, 0.6711, 0.6219], ["Si", 0.8336, 0.1659, 0.6211], ["C", 0.1644, 0.6664, 0.6077], ["C", 0.3311, 0.0009, 0.6068], ["C", 0.1677, 0.1693, 0.6072], ["C", 0.3326, 0.5021, 0.6064], ["C", 0.4978, 0.8337, 0.6065], ["C", 0.5015, 0.3363, 0.6073], ["C", 0.6648, 0.6688, 0.6068], ["C", 0.8329, 0.9989, 0.6081], ["C", 0.6664, 0.168, 0.6085], ["C", 0.8339, 0.5022, 0.608], ["C", 0.0002, 0.8361, 0.6075], ["C", 0.9991, 0.3331, 0.6069], ["Si", 0.1659, 0.6667, 0.5645], ["Si", 0.3325, 1.0, 0.5642], ["Si", 0.1667, 0.1668, 0.5643], ["Si", 0.3332, 0.5003, 0.5637], ["Si", 0.4996, 0.8332, 0.5639], ["Si", 0.5006, 0.3339, 0.5644], ["Si", 0.6665, 0.6671, 0.5641], ["Si", 0.8333, 0.9995, 0.5646], ["Si", 0.6666, 0.1672, 0.5647], ["Si", 0.8335, 0.5005, 0.5648], ["Si", 0.0002, 0.834, 0.5647], ["Si", 0.9997, 0.3333, 0.564], ["C", 0.1667, 0.5, 0.55], ["C", 0.3333, 0.8333, 0.55], ["C", 0.1667, 1.0, 0.55], ["C", 0.3333, 0.3333, 0.55], ["C", 0.5, 0.6667, 0.55], ["C", 0.5, 0.1667, 0.55], ["C", 0.6667, 0.5, 0.55], ["C", 0.8333, 0.8333, 0.55], ["C", 0.6667, 1.0, 0.55], ["C", 0.8333, 0.3333, 0.55], ["C", 0.0, 0.6667, 0.55], ["C", 0.0, 0.1667, 0.55], ["Si", 0.1667, 0.5, 0.5071], ["Si", 0.3333, 0.8333, 0.5071], ["Si", 0.1667, 1.0, 0.5071], ["Si", 0.3333, 0.3333, 0.5071], ["Si", 0.5, 0.6667, 0.5071], ["Si", 0.5, 0.1667, 0.5071], ["Si", 0.6667, 0.5, 0.5071], ["Si", 0.8333, 0.8333, 0.5071], ["Si", 0.6667, 1.0, 0.5071], ["Si", 0.8333, 0.3333, 0.5071], ["Si", 0.0, 0.6667, 0.5071], ["Si", 0.0, 0.1667, 0.5071], ["C", 0.1667, 0.6667, 0.4928], ["C", 0.3333, 0.0, 0.4928], ["C", 0.1667, 0.1667, 0.4928], ["C", 0.3333, 0.5, 0.4928], ["C", 0.5, 0.8333, 0.4928], ["C", 0.5, 0.3333, 0.4928], ["C", 0.6667, 0.6667, 0.4928], ["C", 0.8333, 0.0, 0.4928], ["C", 0.6667, 0.1667, 0.4928], ["C", 0.8333, 0.5, 0.4928], ["C", 0.0, 0.8333, 0.4928], ["C", 0.0, 0.3333, 0.4928], ["Si", 0.1667, 0.6667, 0.45], ["Si", 0.3333, 0.0, 0.45], ["Si", 0.1667, 0.1667, 0.45], ["Si", 0.3333, 0.5, 0.45], ["Si", 0.5, 0.8333, 0.45], ["Si", 0.5, 0.3333, 0.45], ["Si", 0.6667, 0.6667, 0.45], ["Si", 0.8333, 0.0, 0.45], ["Si", 0.6667, 0.1667, 0.45], ["Si", 0.8333, 0.5, 0.45], ["Si", 0.0, 0.8333, 0.45], ["Si", 0.0, 0.3333, 0.45], ["C", 1.0, 0.5, 0.4358], ["C", 0.1667, 0.8333, 0.4358], ["C", 0.0, 0.0, 0.4358], ["C", 0.1667, 0.3333, 0.4358], ["C", 0.3333, 0.6667, 0.4358], ["C", 0.3333, 0.1667, 0.4358], ["C", 0.5, 0.5, 0.4358], ["C", 0.6667, 0.8333, 0.4358], ["C", 0.5, 1.0, 0.4358], ["C", 0.6667, 0.3333, 0.4358], ["C", 0.8333, 0.6667, 0.4358], ["C", 0.8333, 0.1667, 0.4358], ["Si", 1.0, 0.5, 0.3929], ["Si", 0.1667, 0.8333, 0.3929], ["Si", 0.0, 0.0, 0.3929], ["Si", 0.1667, 0.3333, 0.3929], ["Si", 0.3333, 0.6667, 0.3929], ["Si", 0.3333, 0.1667, 0.3929], ["Si", 0.5, 0.5, 0.3929], ["Si", 0.6667, 0.8333, 0.3929], ["Si", 0.5, 1.0, 0.3929], ["Si", 0.6667, 0.3333, 0.3929], ["Si", 0.8333, 0.6667, 0.3929], ["Si", 0.8333, 0.1667, 0.3929], ["C", 0.1667, 0.6667, 0.3786], ["C", 0.3333, 0.0, 0.3786], ["C", 0.1667, 0.1667, 0.3786], ["C", 0.3333, 0.5, 0.3786], ["C", 0.5, 0.8333, 0.3786], ["C", 0.5, 0.3333, 0.3786], ["C", 0.6667, 0.6667, 0.3786], ["C", 0.8333, 0.0, 0.3786], ["C", 0.6667, 0.1667, 0.3786], ["C", 0.8333, 0.5, 0.3786], ["C", 0.0, 0.8333, 0.3786], ["C", 0.0, 0.3333, 0.3786], ["H", 0.1667, 0.6667, 0.3544], ["H", 0.3333, 0.0, 0.3544], ["H", 0.1667, 0.1667, 0.3544], ["H", 0.3333, 0.5, 0.3544], ["H", 0.5, 0.8333, 0.3544], ["H", 0.5, 0.3333, 0.3544], ["H", 0.6667, 0.6667, 0.3544], ["H", 0.8333, 0.0, 0.3544], ["H", 0.6667, 0.1667, 0.3544], ["H", 0.8333, 0.5, 0.3544], ["H", 0.0, 0.8333, 0.3544], ["H", 0.0, 0.3333, 0.3544], ["Si", 0.9995, 0.5064, 0.9999], ["Si", 0.167, 0.8407, 0.0003], ["Si", 0.0012, 0.0047, 0.0023], ["Si", 0.1667, 0.3375, 0.0019], ["Si", 0.334, 0.6706, 0.9981], ["Si", 0.3359, 0.1694, 0.0019], ["Si", 0.4968, 0.4982, 0.9974], ["Si", 0.6737, 0.84, 0.9986], ["Si", 0.501, 0.0047, 0.9994], ["Si", 0.6685, 0.3337, 0.9997], ["Si", 0.8309, 0.6675, 0.9997], ["Si", 0.8353, 0.171, 0.0012], ["C", 0.1688, 0.6726, 0.0133], ["C", 0.335, 0.0022, 0.0148], ["C", 0.1699, 0.171, 0.0154], ["C", 0.3347, 0.5056, 0.0138], ["C", 0.5019, 0.8368, 0.012], ["C", 0.5028, 0.3359, 0.014], ["C", 0.6638, 0.6678, 0.0128], ["C", 0.8348, 0.005, 0.0154], ["C", 0.6669, 0.1673, 0.0145], ["C", 0.8321, 0.5013, 0.0144], ["C", 0.9994, 0.8354, 0.0147], ["C", 0.9997, 0.3386, 0.0147], ["Si", 0.1673, 0.6676, 0.0566], ["Si", 0.3338, 0.0001, 0.0574], ["Si", 0.1674, 0.1675, 0.0577], ["Si", 0.3342, 0.5018, 0.0567], ["Si", 0.5003, 0.8336, 0.0561], ["Si", 0.501, 0.3344, 0.0568], ["Si", 0.6656, 0.6666, 0.0561], ["Si", 0.8331, 0.0005, 0.0575], ["Si", 0.6665, 0.1665, 0.0572], ["Si", 0.8328, 0.4999, 0.0569], ["Si", 0.9998, 0.8332, 0.0572], ["Si", 0.9996, 0.3343, 0.0573], ["C", 0.1667, 0.5, 0.0712], ["C", 0.3333, 0.8333, 0.0712], ["C", 0.1667, 1.0, 0.0712], ["C", 0.3333, 0.3333, 0.0712], ["C", 0.5, 0.6667, 0.0712], ["C", 0.5, 0.1667, 0.0712], ["C", 0.6667, 0.5, 0.0712], ["C", 0.8333, 0.8333, 0.0712], ["C", 0.6667, 1.0, 0.0712], ["C", 0.8333, 0.3333, 0.0712], ["C", 0.0, 0.6667, 0.0712], ["C", 0.0, 0.1667, 0.0712], ["Si", 0.1667, 0.5, 0.1142], ["Si", 0.3333, 0.8333, 0.1142], ["Si", 0.1667, 1.0, 0.1142], ["Si", 0.3333, 0.3333, 0.1142], ["Si", 0.5, 0.6667, 0.1142], ["Si", 0.5, 0.1667, 0.1142], ["Si", 0.6667, 0.5, 0.1142], ["Si", 0.8333, 0.8333, 0.1142], ["Si", 0.6667, 1.0, 0.1142], ["Si", 0.8333, 0.3333, 0.1142], ["Si", 0.0, 0.6667, 0.1142], ["Si", 0.0, 0.1667, 0.1142], ["C", 0.1667, 0.6667, 0.1284], ["C", 0.3333, 0.0, 0.1284], ["C", 0.1667, 0.1667, 0.1284], ["C", 0.3333, 0.5, 0.1284], ["C", 0.5, 0.8333, 0.1284], ["C", 0.5, 0.3333, 0.1284], ["C", 0.6667, 0.6667, 0.1284], ["C", 0.8333, 0.0, 0.1284], ["C", 0.6667, 0.1667, 0.1284], ["C", 0.8333, 0.5, 0.1284], ["C", 0.0, 0.8333, 0.1284], ["C", 0.0, 0.3333, 0.1284], ["Si", 0.1667, 0.6667, 0.1712], ["Si", 0.3333, 0.0, 0.1712], ["Si", 0.1667, 0.1667, 0.1712], ["Si", 0.3333, 0.5, 0.1712], ["Si", 0.5, 0.8333, 0.1712], ["Si", 0.5, 0.3333, 0.1712], ["Si", 0.6667, 0.6667, 0.1712], ["Si", 0.8333, 0.0, 0.1712], ["Si", 0.6667, 0.1667, 0.1712], ["Si", 0.8333, 0.5, 0.1712], ["Si", 0.0, 0.8333, 0.1712], ["Si", 0.0, 0.3333, 0.1712], ["C", 1.0, 0.5, 0.1854], ["C", 0.1667, 0.8333, 0.1854], ["C", 0.0, 0.0, 0.1854], ["C", 0.1667, 0.3333, 0.1854], ["C", 0.3333, 0.6667, 0.1854], ["C", 0.3333, 0.1667, 0.1854], ["C", 0.5, 0.5, 0.1854], ["C", 0.6667, 0.8333, 0.1854], ["C", 0.5, 1.0, 0.1854], ["C", 0.6667, 0.3333, 0.1854], ["C", 0.8333, 0.6667, 0.1854], ["C", 0.8333, 0.1667, 0.1854], ["Si", 1.0, 0.5, 0.2283], ["Si", 0.1667, 0.8333, 0.2283], ["Si", 0.0, 0.0, 0.2283], ["Si", 0.1667, 0.3333, 0.2283], ["Si", 0.3333, 0.6667, 0.2283], ["Si", 0.3333, 0.1667, 0.2283], ["Si", 0.5, 0.5, 0.2283], ["Si", 0.6667, 0.8333, 0.2283], ["Si", 0.5, 1.0, 0.2283], ["Si", 0.6667, 0.3333, 0.2283], ["Si", 0.8333, 0.6667, 0.2283], ["Si", 0.8333, 0.1667, 0.2283], ["C", 0.1667, 0.6667, 0.2426], ["C", 0.3333, 0.0, 0.2426], ["C", 0.1667, 0.1667, 0.2426], ["C", 0.3333, 0.5, 0.2426], ["C", 0.5, 0.8333, 0.2426], ["C", 0.5, 0.3333, 0.2426], ["C", 0.6667, 0.6667, 0.2426], ["C", 0.8333, 0.0, 0.2426], ["C", 0.6667, 0.1667, 0.2426], ["C", 0.8333, 0.5, 0.2426], ["C", 0.0, 0.8333, 0.2426], ["C", 0.0, 0.3333, 0.2426], ["H", 0.1667, 0.6667, 0.2669], ["H", 0.3333, 0.0, 0.2669], ["H", 0.1667, 0.1667, 0.2669], ["H", 0.3333, 0.5, 0.2669], ["H", 0.5, 0.8333, 0.2669], ["H", 0.5, 0.3333, 0.2669], ["H", 0.6667, 0.6667, 0.2669], ["H", 0.8333, 0.0, 0.2669], ["H", 0.6667, 0.1667, 0.2669], ["H", 0.8333, 0.5, 0.2669], ["H", 0.0, 0.8333, 0.2669], ["H", 0.0, 0.3333, 0.2669], ["O", 0.1353, 0.9642, 0.7854], ["Ta", 0.7216, 0.3584, 0.7965], ["O", 0.6718, 0.7194, 0.8627], ["O", 0.6946, 0.8887, 0.8186], ["O", 0.3377, 0.17, 0.6578], ["O", 0.5752, 0.4054, 0.8149], ["Dy", 0.1124, 0.6735, 0.6936], ["Ta", 0.7729, 0.9091, 0.7774], ["O", 0.4822, 0.9796, 0.6573], ["O", 0.5125, 0.1356, 0.9084], ["O", 0.6684, 0.3471, 0.66], ["O", 0.8571, 0.028, 0.7436], ["O", 0.3594, 0.3595, 0.7092], ["O", 0.3246, 0.0984, 0.828], ["O", 0.1359, 0.6289, 0.8393], ["O", 0.8829, 0.6485, 0.8849], ["O", 0.4884, 0.5096, 0.658], ["Ta", 0.3278, 0.0155, 0.9334], ["O", 0.4078, 0.0806, 0.7405], ["Dy", 0.6423, 0.1376, 0.7433], ["O", 0.1599, 0.3364, 0.9654], ["Dy", 0.5032, 0.14, 0.8549], ["O", 0.2566, 0.1009, 0.9082], ["O", 0.0139, 0.0147, 0.6598], ["O", 0.7198, 0.0366, 0.9155], ["O", 0.0537, 0.6966, 0.7539], ["O", 0.1498, 0.4815, 0.7839], ["Dy", 0.3732, 0.7117, 0.7571], ["O", 0.0215, 0.1706, 0.9176], ["O", 0.4711, 0.4685, 0.9615], ["O", 0.0024, 0.4813, 0.6599], ["O", 0.0113, 0.8442, 0.84], ["Dy", 0.2965, 0.3085, 0.9331], ["O", 0.3366, 0.8123, 0.7137], ["O", 0.3142, 0.2362, 0.7738], ["O", 0.6448, 0.9899, 0.7068], ["O", 0.9216, 0.0146, 0.8598], ["Dy", 0.8355, 0.9368, 0.6937], ["O", 0.8542, 0.1739, 0.6589], ["O", 0.2777, 0.8434, 0.9118], ["O", 0.2633, 0.4767, 0.9114], ["Dy", 0.6755, 0.5127, 0.6889], ["Ta", 0.8675, 0.0015, 0.9344], ["O", 0.8871, 0.5877, 0.7097], ["Ta", 0.4144, 0.3995, 0.7966], ["Ta", 0.9884, 0.3153, 0.6868], ["O", 0.3135, 0.8535, 0.787], ["Dy", 0.0733, 0.7415, 0.802], ["O", 0.8356, 0.6651, 0.9636], ["O", 0.0506, 0.1972, 0.7073], ["O", 0.4615, 0.6651, 0.7094], ["O", 0.8177, 0.2435, 0.785], ["Ta", 0.6799, 0.1794, 0.9325], ["O", 0.3335, 0.1578, 0.9645], ["Dy", 0.9866, 0.6915, 0.9312], ["O", 0.5742, 0.983, 0.8537], ["O", 0.8723, 0.2929, 0.7205], ["O", 0.7275, 0.2839, 0.8436], ["O", 0.332, 0.6792, 0.9597], ["O", 0.9989, 0.0146, 0.9658], ["O", 0.1632, 0.8289, 0.6591], ["O", 0.6872, 0.3769, 0.7565], ["O", 0.5461, 0.1466, 0.7952], ["O", 0.1639, 0.4876, 0.7078], ["O", 0.4975, 0.0198, 0.9614], ["O", 0.5919, 0.8868, 0.7647], ["O", 0.9039, 0.8672, 0.9125], ["Dy", 0.213, 0.1162, 0.6962], ["O", 0.2682, 0.3562, 0.8267], ["O", 0.0032, 0.5181, 0.963], ["O", 0.0195, 0.3448, 0.8455], ["O", 0.7421, 0.7239, 0.7174], ["O", 0.3906, 0.6501, 0.83], ["Ta", 0.3421, 0.0448, 0.7808], ["O", 0.8311, 0.7678, 0.776], ["Ta", 0.8735, 0.8183, 0.8698], ["Ta", 0.1829, 0.4921, 0.8251], ["O", 0.3365, 0.6681, 0.6585], ["O", 0.4473, 0.5592, 0.775], ["O", 0.9422, 0.0893, 0.7972], ["O", 0.1748, 0.3534, 0.6581], ["O", 0.8771, 0.5288, 0.8131], ["Ta", 0.3402, 0.4942, 0.6876], ["O", 0.4614, 0.7496, 0.8909], ["O", 0.6478, 0.8372, 0.6592], ["O", 0.8175, 0.677, 0.658], ["O", 0.8174, 0.3289, 0.9081], ["Ta", 0.301, 0.6683, 0.9171], ["O", 0.0953, 0.5771, 0.9056], ["O", 0.8362, 0.1759, 0.963], ["O", 0.1735, 0.8613, 0.9626], ["Dy", 0.113, 0.0781, 0.8256], ["Ta", 0.5468, 0.7932, 0.8509], ["Dy", 0.0255, 0.368, 0.9309], ["O", 0.705, 0.8684, 0.9625], ["Dy", 0.918, 0.4847, 0.8634], ["O", 0.6724, 0.3106, 0.9628], ["Ta", 0.4875, 0.8504, 0.6857], ["Dy", 0.8153, 0.1308, 0.8345], ["O", 0.0342, 0.9089, 0.7167], ["Ta", 0.9131, 0.7382, 0.7369], ["Dy", 0.0034, 0.257, 0.7569]]}, "structure_after_r2scan": {"lattice_angstrom": [[9.228, 5.328, 0.0], [-9.228, 5.328, 0.0], [0.0, 0.0, 44.114]], "sites_fractional": [["Si", 0.9978, 0.4954, 0.6218], ["Si", 0.1644, 0.8322, 0.6224], ["Si", 0.0029, 0.0005, 0.6222], ["Si", 0.1668, 0.3327, 0.6198], ["Si", 0.3311, 0.665, 0.6201], ["Si", 0.335, 0.1666, 0.6208], ["Si", 0.4981, 0.4995, 0.6196], ["Si", 0.662, 0.8305, 0.621], ["Si", 0.495, 0.9969, 0.6203], ["Si", 0.6661, 0.3349, 0.6231], ["Si", 0.8311, 0.6691, 0.6219], ["Si", 0.8331, 0.164, 0.6209], ["C", 0.1639, 0.664, 0.6077], ["C", 0.3309, 0.9981, 0.6067], ["C", 0.1668, 0.1667, 0.6069], ["C", 0.3317, 0.4994, 0.6062], ["C", 0.4976, 0.8316, 0.6063], ["C", 0.5009, 0.334, 0.6068], ["C", 0.6642, 0.6664, 0.6066], ["C", 0.8324, 0.9972, 0.608], ["C", 0.6657, 0.1658, 0.6085], ["C", 0.834, 0.5009, 0.6082], ["C", 0.9995, 0.8336, 0.6075], ["C", 0.9986, 0.3309, 0.6068], ["Si", 0.1657, 0.6662, 0.5645], ["Si", 0.3325, 0.9993, 0.5642], ["Si", 0.1665, 0.1664, 0.5642], ["Si", 0.333, 0.4998, 0.5636], ["Si", 0.4995, 0.8328, 0.5638], ["Si", 0.5005, 0.3335, 0.5643], ["Si", 0.6663, 0.6667, 0.564], ["Si", 0.8332, 0.9991, 0.5645], ["Si", 0.6664, 0.1668, 0.5647], ["Si", 0.8336, 0.5004, 0.5649], ["Si", 1.0, 0.8334, 0.5647], ["Si", 0.9996, 0.3329, 0.564], ["C", 0.1667, 0.5, 0.55], ["C", 0.3333, 0.8333, 0.55], ["C", 0.1667, 1.0, 0.55], ["C", 0.3333, 0.3333, 0.55], ["C", 0.5, 0.6667, 0.55], ["C", 0.5, 0.1667, 0.55], ["C", 0.6667, 0.5, 0.55], ["C", 0.8333, 0.8333, 0.55], ["C", 0.6667, 1.0, 0.55], ["C", 0.8333, 0.3333, 0.55], ["C", 0.0, 0.6667, 0.55], ["C", 0.0, 0.1667, 0.55], ["Si", 0.1667, 0.5, 0.5071], ["Si", 0.3333, 0.8333, 0.5071], ["Si", 0.1667, 1.0, 0.5071], ["Si", 0.3333, 0.3333, 0.5071], ["Si", 0.5, 0.6667, 0.5071], ["Si", 0.5, 0.1667, 0.5071], ["Si", 0.6667, 0.5, 0.5071], ["Si", 0.8333, 0.8333, 0.5071], ["Si", 0.6667, 1.0, 0.5071], ["Si", 0.8333, 0.3333, 0.5071], ["Si", 0.0, 0.6667, 0.5071], ["Si", 0.0, 0.1667, 0.5071], ["C", 0.1667, 0.6667, 0.4928], ["C", 0.3333, 0.0, 0.4928], ["C", 0.1667, 0.1667, 0.4928], ["C", 0.3333, 0.5, 0.4928], ["C", 0.5, 0.8333, 0.4928], ["C", 0.5, 0.3333, 0.4928], ["C", 0.6667, 0.6667, 0.4928], ["C", 0.8333, 0.0, 0.4928], ["C", 0.6667, 0.1667, 0.4928], ["C", 0.8333, 0.5, 0.4928], ["C", 0.0, 0.8333, 0.4928], ["C", 0.0, 0.3333, 0.4928], ["Si", 0.1667, 0.6667, 0.45], ["Si", 0.3333, 0.0, 0.45], ["Si", 0.1667, 0.1667, 0.45], ["Si", 0.3333, 0.5, 0.45], ["Si", 0.5, 0.8333, 0.45], ["Si", 0.5, 0.3333, 0.45], ["Si", 0.6667, 0.6667, 0.45], ["Si", 0.8333, 0.0, 0.45], ["Si", 0.6667, 0.1667, 0.45], ["Si", 0.8333, 0.5, 0.45], ["Si", 0.0, 0.8333, 0.45], ["Si", 0.0, 0.3333, 0.45], ["C", 1.0, 0.5, 0.4358], ["C", 0.1667, 0.8333, 0.4358], ["C", 0.0, 0.0, 0.4358], ["C", 0.1667, 0.3333, 0.4358], ["C", 0.3333, 0.6667, 0.4358], ["C", 0.3333, 0.1667, 0.4358], ["C", 0.5, 0.5, 0.4358], ["C", 0.6667, 0.8333, 0.4358], ["C", 0.5, 1.0, 0.4358], ["C", 0.6667, 0.3333, 0.4358], ["C", 0.8333, 0.6667, 0.4358], ["C", 0.8333, 0.1667, 0.4358], ["Si", 1.0, 0.5, 0.3929], ["Si", 0.1667, 0.8333, 0.3929], ["Si", 0.0, 0.0, 0.3929], ["Si", 0.1667, 0.3333, 0.3929], ["Si", 0.3333, 0.6667, 0.3929], ["Si", 0.3333, 0.1667, 0.3929], ["Si", 0.5, 0.5, 0.3929], ["Si", 0.6667, 0.8333, 0.3929], ["Si", 0.5, 1.0, 0.3929], ["Si", 0.6667, 0.3333, 0.3929], ["Si", 0.8333, 0.6667, 0.3929], ["Si", 0.8333, 0.1667, 0.3929], ["C", 0.1667, 0.6667, 0.3786], ["C", 0.3333, 0.0, 0.3786], ["C", 0.1667, 0.1667, 0.3786], ["C", 0.3333, 0.5, 0.3786], ["C", 0.5, 0.8333, 0.3786], ["C", 0.5, 0.3333, 0.3786], ["C", 0.6667, 0.6667, 0.3786], ["C", 0.8333, 0.0, 0.3786], ["C", 0.6667, 0.1667, 0.3786], ["C", 0.8333, 0.5, 0.3786], ["C", 0.0, 0.8333, 0.3786], ["C", 0.0, 0.3333, 0.3786], ["H", 0.1667, 0.6667, 0.3544], ["H", 0.3333, 0.0, 0.3544], ["H", 0.1667, 0.1667, 0.3544], ["H", 0.3333, 0.5, 0.3544], ["H", 0.5, 0.8333, 0.3544], ["H", 0.5, 0.3333, 0.3544], ["H", 0.6667, 0.6667, 0.3544], ["H", 0.8333, 0.0, 0.3544], ["H", 0.6667, 0.1667, 0.3544], ["H", 0.8333, 0.5, 0.3544], ["H", 0.0, 0.8333, 0.3544], ["H", 0.0, 0.3333, 0.3544], ["Si", 0.9996, 0.5035, 1.0], ["Si", 0.1666, 0.838, 0.0004], ["Si", 0.0011, 0.0019, 0.0021], ["Si", 0.1674, 0.3339, 0.0018], ["Si", 0.3337, 0.6674, 0.9982], ["Si", 0.3359, 0.1662, 0.0019], ["Si", 0.4978, 0.4961, 0.9975], ["Si", 0.6736, 0.8366, 0.9985], ["Si", 0.5008, 0.0015, 0.9996], ["Si", 0.669, 0.331, 0.9994], ["Si", 0.8311, 0.6649, 0.9996], ["Si", 0.8353, 0.1677, 0.0013], ["C", 0.1687, 0.6701, 0.0132], ["C", 0.335, 0.9995, 0.0148], ["C", 0.1697, 0.1679, 0.0153], ["C", 0.3346, 0.5027, 0.0136], ["C", 0.5019, 0.834, 0.0119], ["C", 0.5031, 0.3335, 0.0138], ["C", 0.6643, 0.6655, 0.0128], ["C", 0.8348, 0.0023, 0.0153], ["C", 0.6672, 0.1649, 0.0144], ["C", 0.8323, 0.4989, 0.0142], ["C", 0.9993, 0.8332, 0.0145], ["C", 0.0004, 0.3359, 0.0144], ["Si", 0.1672, 0.6672, 0.0566], ["Si", 0.3337, 0.9996, 0.0574], ["Si", 0.1673, 0.1669, 0.0576], ["Si", 0.3342, 0.5012, 0.0566], ["Si", 0.5003, 0.8331, 0.0561], ["Si", 0.5012, 0.3339, 0.0567], ["Si", 0.6657, 0.6661, 0.0561], ["Si", 0.8331, 0.0001, 0.0574], ["Si", 0.6665, 0.1661, 0.0571], ["Si", 0.8326, 0.4994, 0.0568], ["Si", 0.9997, 0.8329, 0.0571], ["Si", 0.9997, 0.3338, 0.0572], ["C", 0.1667, 0.5, 0.0712], ["C", 0.3333, 0.8333, 0.0712], ["C", 0.1667, 1.0, 0.0712], ["C", 0.3333, 0.3333, 0.0712], ["C", 0.5, 0.6667, 0.0712], ["C", 0.5, 0.1667, 0.0712], ["C", 0.6667, 0.5, 0.0712], ["C", 0.8333, 0.8333, 0.0712], ["C", 0.6667, 1.0, 0.0712], ["C", 0.8333, 0.3333, 0.0712], ["C", 0.0, 0.6667, 0.0712], ["C", 0.0, 0.1667, 0.0712], ["Si", 0.1667, 0.5, 0.1142], ["Si", 0.3333, 0.8333, 0.1142], ["Si", 0.1667, 1.0, 0.1142], ["Si", 0.3333, 0.3333, 0.1142], ["Si", 0.5, 0.6667, 0.1142], ["Si", 0.5, 0.1667, 0.1142], ["Si", 0.6667, 0.5, 0.1142], ["Si", 0.8333, 0.8333, 0.1142], ["Si", 0.6667, 1.0, 0.1142], ["Si", 0.8333, 0.3333, 0.1142], ["Si", 0.0, 0.6667, 0.1142], ["Si", 0.0, 0.1667, 0.1142], ["C", 0.1667, 0.6667, 0.1284], ["C", 0.3333, 0.0, 0.1284], ["C", 0.1667, 0.1667, 0.1284], ["C", 0.3333, 0.5, 0.1284], ["C", 0.5, 0.8333, 0.1284], ["C", 0.5, 0.3333, 0.1284], ["C", 0.6667, 0.6667, 0.1284], ["C", 0.8333, 0.0, 0.1284], ["C", 0.6667, 0.1667, 0.1284], ["C", 0.8333, 0.5, 0.1284], ["C", 0.0, 0.8333, 0.1284], ["C", 0.0, 0.3333, 0.1284], ["Si", 0.1667, 0.6667, 0.1712], ["Si", 0.3333, 0.0, 0.1712], ["Si", 0.1667, 0.1667, 0.1712], ["Si", 0.3333, 0.5, 0.1712], ["Si", 0.5, 0.8333, 0.1712], ["Si", 0.5, 0.3333, 0.1712], ["Si", 0.6667, 0.6667, 0.1712], ["Si", 0.8333, 0.0, 0.1712], ["Si", 0.6667, 0.1667, 0.1712], ["Si", 0.8333, 0.5, 0.1712], ["Si", 0.0, 0.8333, 0.1712], ["Si", 0.0, 0.3333, 0.1712], ["C", 1.0, 0.5, 0.1854], ["C", 0.1667, 0.8333, 0.1854], ["C", 0.0, 0.0, 0.1854], ["C", 0.1667, 0.3333, 0.1854], ["C", 0.3333, 0.6667, 0.1854], ["C", 0.3333, 0.1667, 0.1854], ["C", 0.5, 0.5, 0.1854], ["C", 0.6667, 0.8333, 0.1854], ["C", 0.5, 1.0, 0.1854], ["C", 0.6667, 0.3333, 0.1854], ["C", 0.8333, 0.6667, 0.1854], ["C", 0.8333, 0.1667, 0.1854], ["Si", 1.0, 0.5, 0.2283], ["Si", 0.1667, 0.8333, 0.2283], ["Si", 0.0, 0.0, 0.2283], ["Si", 0.1667, 0.3333, 0.2283], ["Si", 0.3333, 0.6667, 0.2283], ["Si", 0.3333, 0.1667, 0.2283], ["Si", 0.5, 0.5, 0.2283], ["Si", 0.6667, 0.8333, 0.2283], ["Si", 0.5, 1.0, 0.2283], ["Si", 0.6667, 0.3333, 0.2283], ["Si", 0.8333, 0.6667, 0.2283], ["Si", 0.8333, 0.1667, 0.2283], ["C", 0.1667, 0.6667, 0.2426], ["C", 0.3333, 0.0, 0.2426], ["C", 0.1667, 0.1667, 0.2426], ["C", 0.3333, 0.5, 0.2426], ["C", 0.5, 0.8333, 0.2426], ["C", 0.5, 0.3333, 0.2426], ["C", 0.6667, 0.6667, 0.2426], ["C", 0.8333, 0.0, 0.2426], ["C", 0.6667, 0.1667, 0.2426], ["C", 0.8333, 0.5, 0.2426], ["C", 0.0, 0.8333, 0.2426], ["C", 0.0, 0.3333, 0.2426], ["H", 0.1667, 0.6667, 0.2669], ["H", 0.3333, 0.0, 0.2669], ["H", 0.1667, 0.1667, 0.2669], ["H", 0.3333, 0.5, 0.2669], ["H", 0.5, 0.8333, 0.2669], ["H", 0.5, 0.3333, 0.2669], ["H", 0.6667, 0.6667, 0.2669], ["H", 0.8333, 0.0, 0.2669], ["H", 0.6667, 0.1667, 0.2669], ["H", 0.8333, 0.5, 0.2669], ["H", 0.0, 0.8333, 0.2669], ["H", 0.0, 0.3333, 0.2669], ["O", 0.1394, 0.9442, 0.7859], ["Ta", 0.7192, 0.3371, 0.7981], ["O", 0.6709, 0.6986, 0.8635], ["O", 0.6936, 0.8623, 0.8175], ["O", 0.3381, 0.1668, 0.657], ["O", 0.5758, 0.3907, 0.8143], ["Dy", 0.1148, 0.6673, 0.6931], ["Ta", 0.7726, 0.886, 0.7768], ["O", 0.4815, 0.9734, 0.6574], ["O", 0.5134, 0.1246, 0.9083], ["O", 0.6686, 0.3469, 0.6595], ["O", 0.8512, 0.0131, 0.7434], ["O", 0.3571, 0.3488, 0.708], ["O", 0.3265, 0.0812, 0.8282], ["O", 0.1388, 0.61, 0.8391], ["O", 0.8824, 0.6304, 0.8856], ["O", 0.4877, 0.504, 0.6573], ["Ta", 0.328, 0.0084, 0.9338], ["O", 0.4201, 0.0546, 0.7431], ["Dy", 0.649, 0.1134, 0.7457], ["O", 0.1624, 0.3273, 0.9652], ["Dy", 0.5039, 0.1147, 0.8557], ["O", 0.2597, 0.0954, 0.9084], ["O", 0.0121, 0.0101, 0.6594], ["O", 0.7169, 0.0261, 0.9157], ["O", 0.0607, 0.6834, 0.7524], ["O", 0.146, 0.4658, 0.7837], ["Dy", 0.3687, 0.6918, 0.756], ["O", 0.0144, 0.1605, 0.9165], ["O", 0.4749, 0.4686, 0.9614], ["O", 0.0033, 0.4765, 0.6598], ["O", 0.0116, 0.8218, 0.8403], ["Dy", 0.3052, 0.3075, 0.9336], ["O", 0.3366, 0.799, 0.7134], ["O", 0.3276, 0.2147, 0.7718], ["O", 0.6477, 0.9785, 0.7064], ["O", 0.9185, 0.9929, 0.8586], ["Dy", 0.8327, 0.9233, 0.6936], ["O", 0.8534, 0.1708, 0.6588], ["O", 0.2765, 0.8347, 0.9119], ["O", 0.263, 0.4677, 0.9113], ["Dy", 0.6729, 0.5086, 0.6885], ["Ta", 0.8665, 0.9914, 0.9341], ["O", 0.8857, 0.578, 0.7088], ["Ta", 0.4133, 0.3777, 0.7948], ["Ta", 0.9857, 0.3077, 0.6873], ["O", 0.3135, 0.8287, 0.7882], ["Dy", 0.073, 0.7189, 0.8018], ["O", 0.836, 0.6614, 0.9634], ["O", 0.0468, 0.186, 0.707], ["O", 0.4661, 0.6568, 0.7081], ["O", 0.8197, 0.222, 0.7864], ["Ta", 0.6816, 0.1723, 0.933], ["O", 0.3348, 0.1532, 0.9644], ["Dy", 0.9879, 0.6808, 0.9321], ["O", 0.5759, 0.9602, 0.852], ["O", 0.872, 0.2796, 0.7215], ["O", 0.7277, 0.2647, 0.8445], ["O", 0.3301, 0.6715, 0.9597], ["O", 0.9989, 0.01, 0.9654], ["O", 0.1613, 0.8248, 0.6591], ["O", 0.6872, 0.3502, 0.7579], ["O", 0.5496, 0.1224, 0.7981], ["O", 0.1646, 0.4796, 0.7072], ["O", 0.4975, 0.0152, 0.9614], ["O", 0.5898, 0.8632, 0.7642], ["O", 0.9059, 0.8571, 0.9121], ["Dy", 0.2041, 0.1068, 0.6938], ["O", 0.2574, 0.325, 0.823], ["O", 0.003, 0.5127, 0.9629], ["O", 0.0182, 0.3241, 0.8451], ["O", 0.7455, 0.7173, 0.7192], ["O", 0.3931, 0.6185, 0.8298], ["Ta", 0.3472, 0.0222, 0.7825], ["O", 0.8399, 0.7506, 0.7764], ["Ta", 0.8735, 0.798, 0.8703], ["Ta", 0.1816, 0.4704, 0.8247], ["O", 0.3352, 0.6621, 0.6582], ["O", 0.4382, 0.5317, 0.772], ["O", 0.9411, 0.0644, 0.7963], ["O", 0.173, 0.3464, 0.6578], ["O", 0.878, 0.5079, 0.8134], ["Ta", 0.339, 0.4854, 0.687], ["O", 0.4578, 0.735, 0.8898], ["O", 0.6478, 0.8313, 0.6587], ["O", 0.8141, 0.6762, 0.6582], ["O", 0.8202, 0.319, 0.9081], ["Ta", 0.3014, 0.6603, 0.9171], ["O", 0.0971, 0.5672, 0.9051], ["O", 0.8362, 0.1701, 0.9629], ["O", 0.172, 0.8564, 0.9625], ["Dy", 0.1104, 0.0545, 0.8258], ["Ta", 0.5466, 0.769, 0.8504], ["Dy", 0.0285, 0.3608, 0.9317], ["O", 0.704, 0.8611, 0.9622], ["Dy", 0.9211, 0.4675, 0.8641], ["O", 0.674, 0.307, 0.9624], ["Ta", 0.4879, 0.8429, 0.6852], ["Dy", 0.8144, 0.1091, 0.834], ["O", 0.0369, 0.8975, 0.7158], ["Ta", 0.9196, 0.7277, 0.7367], ["Dy", 0.0023, 0.2389, 0.7577]]}, "definitions": "The barrier for holes is the channel's valence edge less the insulator's, and that for electrons is the insulator's conduction edge less the channel's. By our own rule, the glass's valence edge passes over one filled level for every 20 anions, which in oxides usually puts it 0.2 to 0.7 eV under the highest, and with nitrogen can put it further. Its conduction edge passes over up to as many empty levels that are spread over fewer than ten atoms.", "run_times": ["r²SCAN and HSE06 on the channel's crystal in our DFT code (8 atoms): 8 s on 16 vCPUs (Intel Xeon).", "melt, quench and vibrations of the glass with PET-MAD, 6 runs (96 atoms): 1,437 to 1,904 s each on 4 vCPUs (AMD EPYC).", "r²SCAN relaxation of the glass in our DFT code, 6 runs (96 atoms): 170 to 428 s each on 16 vCPUs (AMD EPYC, Intel Xeon).", "levels of the glass in our DFT code, once with HSE06 and twice with dielectric-dependent PBE0, 6 runs (96 atoms): 178 to 987 s each on 16 vCPUs (AMD EPYC, Intel Xeon).", "melt and quench of the insulator on the channel with PET-MAD, 10 runs (270 atoms): 681 to 1,952 s each on 16 vCPUs (AMD EPYC, Intel Xeon).", "r²SCAN relaxation of the stack in our DFT code, 10 runs (366 atoms): 243 to 495 s each on 16 vCPUs (AMD EPYC, Intel Xeon)."]}